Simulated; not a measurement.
{"material": "amorphous SiO₂/largely crystalline HfO₂ with an oxide layer of 75% Zr and 25% Ge", "family": "dipole layers between amorphous silica and largely crystalline hafnia", "design": {"dopant": "Zr", "codopant": "Ge", "share": 25}, "added_cations_1e14_per_cm2": {"Ge": 1.81, "Zr": 5.44}, "method": "Learned potentials made this structure. NEP89 quenched the two films, and PET-MAD relaxed them, and then, with every mass set to 25 u, melted the middle of the stack at 5000 K, held it at 3200 K for 4.5 ps, cooled it to 1400 K in 9 ps and then to 100 K, and relaxed it. r²SCAN at 500 eV (PAW, Γ point, dipole correction) then relaxed it for up to 12 steps, towards 0.12 eV/Å. Atoms tagged 0 stayed where the potentials put them, and those tagged 2 moved as one body. The undoped stacks' and crystalline oxides' values were calculated beforehand in the DFT code, with the same PAW files. A threshold shift is the vacuum step of a blank, which is the same stack with a layer of HfO₂, less this stack's.", "check_against_measurements": "This method missed its check: for six elements, differences between mean shifts were 0.32 V off, where 0.25 was allowed and predicting no change gives 0.44. That supports a large change's direction, and not its size. The other quantities are unchecked. No measured shift was compared for Ge. No measured shift was compared for Zr.", "limits": "There is no silicon channel, gate metal or fixed charge, and the layer was put at the interface by hand. The potentials have no explicit long-range electrostatics. PET-MAD's energies favour large dipoles more than r²SCAN's do, so it probably exaggerates differences between layers. The slab's free faces can set its gap. The melt's height is fixed by an assumed volume for each oxide, which the added thickness mostly repeats.", "note": "This is one small glass. Its step scatters from glass to glass by 0.6 to 1.2 V, depending on the layer, so only the mean of many is a prediction. A state's shares are as the DFT code divides it among the atoms, and another division would give other shares.", "zero_of_the_shifts": "The blank only adds HfO₂ to HfO₂, which should shift nothing, yet its vacuum step lies 0.26 ± 0.05 V from that of the stack with no layer, for an unknown cause. So the zero of these shifts is unsure by about that much, and those from the blank were mostly more negative than the measured ones. This layer's mean shift is negative from the blank and positive from the stack with no layer, so the calculation doesn't show which way it moves a threshold.", "threshold_shift_of_all_cells_V": {"mean": -0.097, "standard_error": 0.07, "cells": 127, "mean_from_the_stack_with_no_layer": 0.168}, "r2SCAN": {"vacuum_step_hafnia_less_silica_eV": -0.863, "slab_gap_eV": 3.988, "highest_filled_state_shares": {"O": 0.96, "Si": 0.0, "Hf": 0.04, "Ge": 0.0, "Zr": 0.01}, "lowest_empty_state_shares": {"O": 0.36, "Si": 0.01, "Hf": 0.04, "Ge": 0.11, "Zr": 0.49}, "threshold_shift_V": -0.708, "largest_force_left_eV_per_angstrom": 0.106, "dopants": {"Ge": {"effective_coordination_number": 3.98, "oxygen_bond_angstrom": 1.767, "share_of_its_oxygens_on_Si": 0.0, "share_of_its_oxygens_on_Hf": 0.29}, "Zr": {"effective_coordination_number": 5.42, "oxygen_bond_angstrom": 2.098, "share_of_its_oxygens_on_Si": 0.3, "share_of_its_oxygens_on_Hf": 0.52}}, "Si_O_Si_bridges": 44, "oxygens_on_one_Si": 8, "O_O_bonds": 0}, "structure_from_the_learned_potentials": {"cell_angstrom": [10.5, 10.5, 29.0], "elements": "O Si Si O O Si Si O O Si O O O O O O Si Si O O O O O Si O O O O O Si O O Si Si Si O O O O O Si O Si O O Si O Si O O O O O O Si Si Si O Si O Si O O O O O Si Si Si O O O O O O O Hf O O Hf Hf O Hf O Hf O O Hf O O O Hf O O Hf O Hf O O Hf O O O O Hf O O O Hf Hf O O O Hf O Hf O Hf O O O Hf O Hf O Hf O O O Hf O O Hf O O Hf O Hf O O O Hf O O O O O Ge O Zr O Ge O Zr Zr Zr Zr O O Zr O O O O O O O O", "tags": "011101101001001000001100111100000101100011010011010001100011010011011000122121121211212112122221111211222212211222212111211221121211122122112122111111111111111111111111", "positions_angstrom": [[3.617, 1.126, 7.271], [2.718, 5.222, 13.872], [7.641, 0.687, 11.062], [7.171, 0.659, 9.481], [2.63, 7.328, 5.445], [6.755, 4.77, 10.838], [2.99, 1.344, 11.332], [6.095, 4.151, 5.682], [6.927, 0.478, 15.394], [1.507, 3.139, 6.068], [9.418, 0.23, 5.899], [2.072, 8.434, 9.846], [2.141, 4.634, 5.828], [0.182, 6.115, 5.891], [6.218, 3.366, 10.092], [10.441, 2.784, 5.735], [6.279, 2.517, 5.872], [1.749, 6.162, 6.221], [7.219, 9.412, 6.75], [8.988, 1.961, 7.822], [3.04, 10.251, 11.598], [2.812, 6.499, 14.802], [2.459, 2.173, 5.171], [8.832, 9.543, 6.851], [5.472, 2.38, 14.195], [4.418, 8.17, 11.037], [8.866, 7.789, 10.774], [10.472, 6.45, 13.45], [9.32, 8.074, 6.455], [2.61, 7.685, 8.54], [4.846, 8.746, 6.212], [6.202, 2.205, 7.471], [6.778, 5.261, 6.672], [8.737, 8.671, 12.157], [9.443, 6.507, 6.827], [9.204, 1.118, 10.55], [6.852, 1.648, 12.048], [1.699, 2.822, 7.662], [9.465, 6.393, 8.458], [7.808, 2.2, 5.42], [0.986, 6.549, 12.213], [5.934, 6.13, 10.482], [3.26, 8.761, 5.988], [0.31, 6.178, 10.77], [5.09, 1.649, 5.155], [9.194, 1.832, 6.197], [2.851, 1.657, 9.774], [2.873, 8.676, 11.236], [9.324, 9.931, 8.35], [8.311, 5.169, 10.563], [3.969, 6.852, 8.854], [2.619, 8.9, 7.466], [6.53, 4.688, 8.172], [8.227, 7.799, 13.398], [5.795, 2.704, 12.626], [3.077, 2.262, 8.298], [6.088, 8.315, 7.118], [6.265, 6.781, 6.627], [9.343, 6.382, 10.105], [1.788, 1.863, 12.294], [3.602, 1.123, 5.641], [4.275, 2.15, 12.032], [8.343, 5.433, 6.328], [1.749, 6.509, 7.828], [10.063, 9.576, 12.576], [7.589, 9.761, 11.777], [5.746, 3.326, 8.549], [8.744, 0.833, 8.973], [5.163, 7.379, 9.817], [5.972, 8.356, 8.75], [3.092, 10.142, 5.138], [4.138, 3.494, 8.399], [2.978, 0.865, 18.659], [0.356, 7.883, 21.839], [0.404, 9.634, 23.793], [4.674, 0.189, 16.453], [1.77, 9.632, 22.318], [4.428, 9.462, 19.895], [8.008, 8.378, 16.067], [7.019, 2.626, 22.337], [7.993, 7.707, 19.76], [5.608, 0.881, 21.848], [2.495, 7.682, 16.321], [1.769, 2.701, 20.238], [9.611, 4.377, 23.429], [2.38, 9.406, 15.602], [8.463, 9.63, 23.859], [9.636, 4.363, 19.874], [9.176, 1.921, 13.619], [8.13, 4.376, 22.05], [7.042, 2.67, 20.226], [7.019, 6.127, 22.337], [3.206, 9.631, 23.853], [8.465, 6.13, 23.859], [1.77, 2.632, 22.316], [8.189, 10.428, 17.702], [4.429, 7.742, 18.944], [9.617, 8.36, 18.709], [3.581, 2.431, 16.052], [7.022, 9.628, 22.332], [1.328, 9.659, 20.24], [7.588, 9.658, 20.305], [5.649, 2.626, 23.809], [5.604, 4.375, 21.85], [1.769, 6.133, 22.318], [2.885, 7.883, 22.034], [9.932, 4.752, 16.135], [8.134, 7.878, 22.045], [9.609, 7.879, 23.428], [5.974, 4.302, 19.389], [4.498, 8.059, 16.95], [5.605, 7.872, 21.85], [8.464, 2.626, 23.862], [9.611, 0.879, 23.428], [5.65, 6.124, 23.809], [2.718, 4.454, 19.422], [0.354, 4.381, 21.837], [4.543, 0.942, 19.83], [0.832, 10.234, 17.682], [6.011, 0.938, 18.455], [0.406, 2.632, 23.794], [9.756, 9.315, 16.866], [4.33, 3.092, 19.712], [4.352, 4.38, 23.431], [5.649, 9.628, 23.8], [0.796, 7.775, 19.705], [1.838, 6.099, 20.285], [2.888, 0.88, 22.032], [9.62, 1.96, 19.481], [4.352, 7.879, 23.431], [9.782, 0.183, 15.304], [6.988, 6.018, 20.238], [0.983, 1.041, 19.344], [2.884, 4.384, 22.035], [0.405, 6.13, 23.795], [7.888, 0.942, 19.429], [0.358, 0.886, 21.837], [4.354, 0.879, 23.429], [0.586, 4.42, 18.673], [9.612, 6.343, 20.08], [8.136, 0.878, 22.042], [2.542, 0.607, 16.623], [3.207, 2.631, 23.845], [3.207, 6.133, 23.85], [0.185, 7.656, 16.095], [1.727, 1.22, 14.742], [1.161, 2.131, 17.395], [8.266, 4.368, 16.638], [6.492, 8.071, 18.462], [6.384, 9.406, 16.839], [2.726, 4.881, 17.472], [8.434, 1.306, 15.092], [2.142, 5.435, 12.382], [0.278, 0.751, 13.382], [3.218, 2.551, 14.063], [9.091, 6.825, 14.922], [5.609, 2.051, 16.331], [5.888, 3.678, 17.486], [1.892, 7.946, 12.283], [1.228, 3.919, 16.649], [7.603, 5.577, 15.599], [2.362, 7.748, 18.386], [7.924, 2.653, 16.171], [8.188, 4.467, 18.407], [4.033, 4.35, 13.668], [4.44, 5.736, 19.403], [6.393, 4.198, 12.336], [1.787, 4.037, 14.607]]}, "structure_after_r2SCAN": {"cell_angstrom": [10.5, 10.5, 29.0], "elements": "O Si Si O O Si Si O O Si O O O O O O Si Si O O O O O Si O O O O O Si O O Si Si Si O O O O O Si O Si O O Si O Si O O O O O O Si Si Si O Si O Si O O O O O Si Si Si O O O O O O O Hf O O Hf Hf O Hf O Hf O O Hf O O O Hf O O Hf O Hf O O Hf O O O O Hf O O O Hf Hf O O O Hf O Hf O Hf O O O Hf O Hf O Hf O O O Hf O O Hf O O Hf O Hf O O O Hf O O O O O Ge O Zr O Ge O Zr Zr Zr Zr O O Zr O O O O O O O O", "tags": "011101101001001000001100111100000101100011010011010001100011010011011000122121121211212112122221111211222212211222212111211221121211122122112122111111111111111111111111", "positions_angstrom": [[3.617, 1.126, 7.271], [2.886, 4.97, 13.72], [7.812, 0.685, 11.114], [7.244, 0.645, 9.559], [2.63, 7.328, 5.445], [6.792, 4.76, 10.825], [3.094, 1.278, 11.318], [6.095, 4.151, 5.682], [7.17, 0.218, 15.306], [1.507, 3.139, 6.068], [9.418, 0.23, 5.899], [2.082, 8.426, 9.85], [2.141, 4.634, 5.828], [0.182, 6.115, 5.891], [6.223, 3.365, 10.087], [10.441, 2.784, 5.735], [6.279, 2.517, 5.872], [1.749, 6.162, 6.221], [7.219, 9.412, 6.75], [8.988, 1.961, 7.822], [2.958, 10.182, 11.648], [3.064, 6.25, 14.635], [2.459, 2.173, 5.171], [8.832, 9.543, 6.851], [5.674, 2.246, 14.172], [4.452, 8.18, 11.021], [8.914, 7.763, 10.732], [10.613, 6.182, 13.392], [9.32, 8.074, 6.455], [2.61, 7.685, 8.54], [4.846, 8.746, 6.212], [6.202, 2.205, 7.471], [6.778, 5.261, 6.672], [8.894, 8.611, 12.138], [9.443, 6.507, 6.827], [9.342, 1.102, 10.521], [7.073, 1.716, 12.055], [1.699, 2.822, 7.662], [9.465, 6.393, 8.458], [7.808, 2.2, 5.42], [1.099, 6.35, 12.152], [5.954, 6.117, 10.47], [3.26, 8.761, 5.988], [0.363, 6.101, 10.717], [5.09, 1.649, 5.155], [9.194, 1.832, 6.197], [2.921, 1.59, 9.76], [2.892, 8.606, 11.243], [9.324, 9.931, 8.35], [8.344, 5.147, 10.536], [3.969, 6.852, 8.854], [2.619, 8.9, 7.466], [6.53, 4.688, 8.172], [8.45, 7.693, 13.367], [5.918, 2.678, 12.614], [3.077, 2.262, 8.298], [6.088, 8.315, 7.118], [6.265, 6.781, 6.627], [9.385, 6.348, 10.092], [1.947, 1.87, 12.295], [3.602, 1.123, 5.641], [4.471, 1.921, 11.993], [8.343, 5.433, 6.328], [1.749, 6.509, 7.828], [10.29, 9.435, 12.456], [7.781, 9.776, 11.869], [5.746, 3.326, 8.549], [8.786, 0.834, 8.982], [5.178, 7.366, 9.808], [5.972, 8.356, 8.75], [3.092, 10.142, 5.138], [4.138, 3.494, 8.399], [3.303, 0.556, 18.575], [0.74, 7.581, 21.746], [0.789, 9.332, 23.7], [4.963, -0.09, 16.398], [2.155, 9.33, 22.225], [4.766, 9.156, 19.799], [8.293, 8.123, 16.005], [7.404, 2.323, 22.244], [8.321, 7.421, 19.654], [5.993, 0.578, 21.755], [2.797, 7.385, 16.205], [2.152, 2.379, 20.153], [9.996, 4.074, 23.336], [2.696, 9.115, 15.522], [8.848, 9.328, 23.766], [9.904, 4.087, 19.829], [9.405, 1.679, 13.539], [8.515, 4.073, 21.957], [7.425, 2.407, 20.139], [7.404, 5.824, 22.244], [3.591, 9.328, 23.76], [8.85, 5.828, 23.766], [2.155, 2.329, 22.223], [8.498, 10.155, 17.617], [4.737, 7.445, 18.836], [9.942, 8.055, 18.608], [3.854, 2.159, 16.027], [7.407, 9.325, 22.239], [1.682, 9.349, 20.148], [7.932, 9.36, 20.208], [6.034, 2.324, 23.716], [5.988, 4.073, 21.757], [2.154, 5.83, 22.225], [3.27, 7.581, 21.941], [10.165, 4.447, 16.103], [8.518, 7.575, 21.952], [9.994, 7.576, 23.335], [6.319, 4.02, 19.316], [4.81, 7.762, 16.843], [5.99, 7.569, 21.757], [8.848, 2.323, 23.769], [9.996, 0.577, 23.334], [6.035, 5.822, 23.716], [3.055, 4.164, 19.336], [0.738, 4.079, 21.744], [4.84, 0.644, 19.757], [1.139, 9.949, 17.604], [6.318, 0.688, 18.383], [0.791, 2.33, 23.701], [10.066, 9.056, 16.783], [4.685, 2.8, 19.614], [4.737, 4.077, 23.338], [6.033, 9.326, 23.707], [1.128, 7.476, 19.608], [2.204, 5.816, 20.19], [3.272, 0.578, 21.939], [9.947, 1.634, 19.393], [4.737, 7.577, 23.338], [10.055, -0.045, 15.229], [7.359, 5.708, 20.15], [1.308, 0.747, 19.282], [3.268, 4.082, 21.942], [0.79, 5.828, 23.702], [8.208, 0.65, 19.335], [0.743, 0.583, 21.744], [4.738, 0.576, 23.336], [0.889, 4.091, 18.659], [9.957, 6.054, 20.014], [8.521, 0.576, 21.949], [2.847, 0.311, 16.553], [3.592, 2.329, 23.752], [3.591, 5.831, 23.757], [0.452, 7.396, 15.983], [2.018, 0.929, 14.674], [1.471, 1.845, 17.341], [8.484, 4.092, 16.563], [6.795, 7.782, 18.384], [6.652, 9.131, 16.766], [2.987, 4.632, 17.389], [8.678, 1.039, 15.006], [2.23, 5.203, 12.264], [0.54, 0.572, 13.307], [3.446, 2.319, 14.056], [9.285, 6.612, 14.863], [5.887, 1.79, 16.281], [6.22, 3.44, 17.383], [2.006, 7.738, 12.261], [1.457, 3.647, 16.634], [7.835, 5.323, 15.537], [2.671, 7.458, 18.269], [8.172, 2.377, 16.08], [8.493, 4.176, 18.336], [4.189, 4.094, 13.425], [4.781, 5.44, 19.31], [6.496, 4.186, 12.325], [2.042, 3.803, 14.577]]}, "run_times": ["melt and quench of 2 cells with the learned potential PET-MAD, 64 runs (168 atoms): 2,061 to 4,903 s each on 4 vCPUs (AMD EPYC, Intel Xeon).", "r²SCAN relaxation, 128 runs (168 atoms): 101 to 600 s each on 16 vCPUs (AMD EPYC, Intel Xeon).", "HSE06 single point, 4 runs (168 atoms): 434 to 776 s each on 16 vCPUs (AMD EPYC, Intel Xeon)."]}